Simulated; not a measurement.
{"series": "Ions by the loss of NHMe2 from B(NHMe2)X3, in the gas", "what_changes": "the ligand X", "about": "These values are gathered from the members' own records, and the series may have further members that aren't given here. A pair of members is compared in the methods that have both. The methods disagree on it if two put it in opposite orders, each by more than any stated margin, and it's otherwise too close to tell if one is within that margin. Signs are counted likewise. A percentage is null where the mean size is within the margin. Agreement between methods doesn't show that they're right.", "quantities": [{"quantity": "the threshold at 0 K of dissociative ionisation, in eV", "methods_and_checks": ["A threshold is the least energy that an electron has to bring for the parts at rest, with no barrier or resonance calculated, and a negative one means that the step gives out energy. Single points in PySCF, in a triple-zeta basis with diffuse functions (quadruple zeta for CCSD(T)), on ωB97X-D3(BJ) structures, with a shared spin–orbit shift and, unless the value is vertical, zero-point energy. A member may never have been made. Each ion has the lowest form that any start reached. Other isomers weren't searched for, and may lie lower. The check that follows covers only the members that are marked as within it. On 16 measured thresholds of dissociative ionisation (of halomethanes, three hydrides and three carbonyls), ωB97M-V is off by a mean of 0.25 eV (2.1%), which passes the limit of 3% that was set beforehand, as do its trends."], "members": [{"member": "e⁻ + BH3(NHMe2) → BH3⁺ + HNMe2 + 2 e⁻ (X = H)", "ωB97M-V": 13.36, "PBE0-D3(BJ)": 13.35, "r²SCAN-D4": 13.28, "B2GP-PLYP-D3(BJ)": 13.3, "CCSD(T)": 13.51}, {"member": "e⁻ + BMe3(NHMe2) → BMe3⁺ + HNMe2 + 2 e⁻ (X = Me)", "ωB97M-V": 10.52, "PBE0-D3(BJ)": 10.35, "r²SCAN-D4": 10.18, "B2GP-PLYP-D3(BJ)": 10.52, "CCSD(T)": 10.79}, {"member": "e⁻ + BF3(NHMe2) → BF3⁺ + HNMe2 + 2 e⁻ (X = F)", "note": "ωB97M-V is 0.44 eV from CCSD(T) for this value, so the main value is unsure.", "ωB97M-V": 16.4, "PBE0-D3(BJ)": 16.24, "r²SCAN-D4": 16.02, "B2GP-PLYP-D3(BJ)": 16.63, "CCSD(T)": 16.85}, {"member": "e⁻ + BCl3(NHMe2) → BCl3⁺ + HNMe2 + 2 e⁻ (X = Cl)", "ωB97M-V": 12.78, "PBE0-D3(BJ)": 12.6, "r²SCAN-D4": 12.43, "B2GP-PLYP-D3(BJ)": 12.76, "CCSD(T)": 12.97}, {"member": "e⁻ + BBr3(NHMe2) → BBr3⁺ + HNMe2 + 2 e⁻ (X = Br)", "ωB97M-V": 11.85, "PBE0-D3(BJ)": 11.67, "r²SCAN-D4": 11.51, "B2GP-PLYP-D3(BJ)": 11.8, "CCSD(T)": 12.0}], "agreement": {"margin": 0.05, "all methods": {"on_each_member's_sign": {"agree": 5, "disagree": 0}, "on_each_pair's_order": {"agree": 10, "disagree": 0}}, "PBE0-D3(BJ) against ωB97M-V": {"on_each_member's_sign": {"agree": 5, "disagree": 0}, "on_each_pair's_order": {"agree": 10, "disagree": 0}, "mean_difference": -0.14, "mean_absolute_difference_as_percent_of_the_mean_size": 1.1, "mean_absolute_difference_in_changes_between_members_as_percent_of_their_mean_size": 2.7}, "r²SCAN-D4 against ωB97M-V": {"on_each_member's_sign": {"agree": 5, "disagree": 0}, "on_each_pair's_order": {"agree": 10, "disagree": 0}, "mean_difference": -0.298, "mean_absolute_difference_as_percent_of_the_mean_size": 2.3, "mean_absolute_difference_in_changes_between_members_as_percent_of_their_mean_size": 4.6}, "B2GP-PLYP-D3(BJ) against ωB97M-V": {"on_each_member's_sign": {"agree": 5, "disagree": 0}, "on_each_pair's_order": {"agree": 10, "disagree": 0}, "mean_difference": 0.02, "mean_absolute_difference_as_percent_of_the_mean_size": 0.6, "mean_absolute_difference_in_changes_between_members_as_percent_of_their_mean_size": 4.7}, "CCSD(T) against ωB97M-V": {"on_each_member's_sign": {"agree": 5, "disagree": 0}, "on_each_pair's_order": {"agree": 10, "disagree": 0}, "mean_difference": 0.242, "mean_absolute_difference_as_percent_of_the_mean_size": 1.9, "mean_absolute_difference_in_changes_between_members_as_percent_of_their_mean_size": 5.4}}}, {"quantity": "the threshold at 0 K of dissociative attachment, with the electron on what remains, in eV", "methods_and_checks": ["A threshold is the least energy that an electron has to bring for the parts at rest, with no barrier or resonance calculated, and a negative one means that the step gives out energy. Single points in PySCF, in a triple-zeta basis with diffuse functions (quadruple zeta for CCSD(T)), on ωB97X-D3(BJ) structures, with a shared spin–orbit shift and, unless the value is vertical, zero-point energy. A member may never have been made. Each ion has the lowest form that any start reached. Other isomers weren't searched for, and may lie lower. Thresholds of attachment aren't checked against measurements."], "members": [{"member": "e⁻ + BF3(NHMe2) → BF3⁻ + HNMe2 (X = F)", "ωB97M-V": 1.77, "PBE0-D3(BJ)": 1.62, "r²SCAN-D4": 1.6, "B2GP-PLYP-D3(BJ)": 1.77, "CCSD(T)": 1.86}, {"member": "e⁻ + BCl3(NHMe2) → BCl3⁻ + HNMe2 (X = Cl)", "ωB97M-V": 0.96, "PBE0-D3(BJ)": 0.78, "r²SCAN-D4": 0.64, "B2GP-PLYP-D3(BJ)": 0.9, "CCSD(T)": 0.93}, {"member": "e⁻ + BBr3(NHMe2) → BBr3⁻ + HNMe2 (X = Br)", "ωB97M-V": 0.69, "PBE0-D3(BJ)": 0.51, "r²SCAN-D4": 0.34, "B2GP-PLYP-D3(BJ)": 0.62, "CCSD(T)": 0.63}], "agreement": {"margin": 0.05, "all methods": {"on_each_member's_sign": {"agree": 3, "disagree": 0}, "on_each_pair's_order": {"agree": 3, "disagree": 0}}, "PBE0-D3(BJ) against ωB97M-V": {"on_each_member's_sign": {"agree": 3, "disagree": 0}, "on_each_pair's_order": {"agree": 3, "disagree": 0}, "mean_difference": -0.17, "mean_absolute_difference_as_percent_of_the_mean_size": 14.9, "mean_absolute_difference_in_changes_between_members_as_percent_of_their_mean_size": 2.8}, "r²SCAN-D4 against ωB97M-V": {"on_each_member's_sign": {"agree": 3, "disagree": 0}, "on_each_pair's_order": {"agree": 3, "disagree": 0}, "mean_difference": -0.28, "mean_absolute_difference_as_percent_of_the_mean_size": 24.6, "mean_absolute_difference_in_changes_between_members_as_percent_of_their_mean_size": 16.7}, "B2GP-PLYP-D3(BJ) against ωB97M-V": {"on_each_member's_sign": {"agree": 3, "disagree": 0}, "on_each_pair's_order": {"agree": 3, "disagree": 0}, "mean_difference": -0.0433, "mean_absolute_difference_as_percent_of_the_mean_size": 3.8, "mean_absolute_difference_in_changes_between_members_as_percent_of_their_mean_size": 6.5}, "CCSD(T) against ωB97M-V": {"on_each_member's_sign": {"agree": 3, "disagree": 0}, "on_each_pair's_order": {"agree": 3, "disagree": 0}, "mean_difference": 0.0, "mean_absolute_difference_as_percent_of_the_mean_size": 5.3, "mean_absolute_difference_in_changes_between_members_as_percent_of_their_mean_size": 13.9}}}]}